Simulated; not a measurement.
{"formula": "Al5O3N3", "space_group": "Pmm2", "property": "surface energy and band edges", "of": {"face": "(0 2 1)", "terminations": ["N, with Al at 0.23 Å, N at 0.50 Å and Al at 0.75 Å beneath it as cut", "O, with Al at 0.21 Å beneath it as cut"]}, "method": {"name": "r²SCAN on a slab", "program": "dft"}, "notes": ["The cut breaks 7.7 Al–N (1.89 to 1.92 Å) and 5.1 Al–O (1.82 Å) bonds per nm², for the two new faces together.", "The slab's two sides differ, so its energy and stress are their means, and any pair of numbers is in the order of the terminations.", "The slab is bare and stoichiometric. A learned potential (PET-OMat) chose its cut.", "The remaining notes are on the crystal's structure and ground state.", "The gap in r²SCAN is typically 20 to 30% too narrow, by our tests."], "caution": "Some of these results are doubtful; see the notes after them.", "values": {"mean_surface_energy_J_per_m2": null, "ionisation_energy_eV": null, "electron_affinity_eV": null}, "structure": {"cell": {"a": 3.059, "b": 9.286, "c": 4.369}, "sites": [["Al", "1a", 0, 0, 0], ["Al", "2g", 0, 0.3354, 0.0098], ["Al", "2h", 0.5, 0.1653, 0.5042], ["O", "1b", 0, 0.5, 0.8452], ["O", "2h", 0.5, 0.3075, 0.2291], ["N", "1c", 0.5, 0, 0.2529], ["N", "2g", 0, 0.1696, 0.7497]], "relaxed_in": "r²SCAN", "starting_structure": "a calculated one from the Alexandria database", "slab": {"atoms": 66, "thickness_A": 19.1, "surface_cell": {"a": 3.06, "b": 12.75, "gamma": 90.0}}}, "ground_state": {"method": "r²SCAN", "program": "dft", "energy_above_hull_meV_per_atom": 117, "magnetic_order": "none"}, "notes_on_the_results": {"notes": ["As cut, the slab has an electric field inside, from a polar cut or from charge that passes between its sides, and it wasn't relaxed. Another termination of this face needn't have one. Such a field tilts a slab's levels, and makes its energy depend on its thickness. So its figures are unreliable, and none is given as a value."], "on_the_method": {"known_error": "None applies, since it gives no value."}}, "run_times": {"this_property": ["The learned potential PET-OMat, first guess at the structure, which DFT may not use (11 atoms): 10 s on 4 vCPUs (Intel Xeon).", "The learned potential PET-OMat, screening and relaxations of candidate slabs, 5 runs (at most 128 atoms): from 49 s (1 face) to 13 min (13 faces) on 16 vCPUs, summing to 21 min.", "r²SCAN single point, 20 runs: from 14 s (33 atoms, 35 k-points, cell with vacuum) to 6.3 min (110 atoms, 54 k-points, cell with vacuum) on 16 vCPUs, summing to 31 min.", "r²SCAN single point, 9 runs: from 8 s (11 atoms, 120 k-points) to 39 s (22 atoms, 96 k-points) on 4 vCPUs (Intel Xeon), summing to 2.9 min.", "r²SCAN single point, 2 runs: 31 s (11 atoms, 1,716 k-points) and 73 s (22 atoms, 945 k-points) on 4 vCPUs (AMD EPYC).", "r²SCAN relaxation in a fixed cell, 2 runs (24 k-points, cell with vacuum): 12 s (22 atoms, 5 steps) and 13 s (33 atoms, 3 steps) on 16 vCPUs (Intel Xeon).", "r²SCAN single point with band energies (33 atoms, 35 k-points, bands at 44 k-points, cell with vacuum): 12 s on 16 vCPUs (AMD EPYC).", "r²SCAN single point with band energies, 2 runs (11 atoms, bands at 1 k-point): 6 s (36 k-points) and 7 s (64 k-points) on 4 vCPUs (Intel Xeon).", "HSE06 single point, 2 runs: 10 s (11 atoms, 36 k-points) and 26 s (22 atoms, 12 k-points, cell with vacuum) on 16 vCPUs (Intel Xeon).", "Together these used 15 vCPU-hours.", "These runs were for 8 cuts of its faces together."]}}